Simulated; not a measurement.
{"formula": "Ba3In2O6", "space_group": "I4/mmm", "property": "point defect", "of": {"defect": "interstitial H"}, "method": {"name": "HSE06 supercell at one k-point, with the atoms held where r²SCAN left them after a search in PBEsol, and corrected for its size", "program": "VASP 6.6.1, with our DFT code for the band gap and the permittivities, and pydefect 0.10.1 for the correction", "known_error": "Hydrogen's levels were 0.09 eV from measured ones on average in eight semiconductors."}, "notes": ["Charges from +1 to −1 were calculated, in a supercell of 99 atoms whose images lie 12.6 Å apart. There, at one mean-value k-point, away from Γ, VASP relaxed eleven defect structures with PBEsol, and then, with r²SCAN, the best at each charge that the defect held. A relaxation stops, often at its first step in the second functional, once it is predicted to gain under 4 meV more in the first or 8 meV in the second, and that gain is counted. One that runs out of steps may have up to 50 meV left. The size correction (after Kumagai and Oba) uses a static permittivity of 17 to 25 by axis.", "Only its likeliest places were calculated, so a lower one may have been missed. Only the nearest neighbours are listed, so longer bonds may be left out.", "The remaining notes are on the crystal's structure and ground state.", "The gap of an oxide of Zn, Cd, In or tetravalent Sn in r²SCAN is often half the real one."], "structure": {"cell": {"a": 4.203, "c": 21.653}, "sites": [["Ba", "2a", 0, 0, 0], ["Ba", "4e", 0, 0, 0.1831], ["In", "4e", 0, 0, 0.3977], ["O", "4e", 0, 0, 0.3016], ["O", "8g", 0, 0.5, 0.084]], "relaxed_in": "r²SCAN", "starting_structure": "a measured one from the Crystallography Open Database"}, "values": {"host_band_gap_eV": 2.1, "stable_charges": [1, -1], "transition_levels": [{"charges": "+1/-1", "above_valence_band_eV": 1.98, "below_conduction_band_eV": 0.12}]}, "ground_state": {"method": "r²SCAN", "program": "our DFT code", "energy_above_hull_meV_per_atom": 0, "magnetic_order": "none"}, "notes_on_the_results": {"notes": ["VASP then ran HSE06 on two of the defect's structures and on the perfect cell, with the atoms held. Those are the states that were stable in r²SCAN or might become so, and the hybrid hasn't tested any other charge. The valence-band top is the perfect cell's highest level, moved by r²SCAN's step from its k-point to the true top, and the gap of 2.1 eV is HSE06's by our DFT code.", "As the Fermi level rises through the gap, the defect's charge goes from +1 to −1. (+1/−1) lies 1.98 eV above the valence-band top and 0.12 eV below the conduction-band bottom. It takes more than one electron at once (negative U), and there the charge 0 lies 0.11 eV higher by a hydrogen-like estimate.", "Counting from the valence-band top, the study from r²SCAN's energies, in the same gap, has (+1/−1) at 1.81 eV.", "At a charge of +1, it has 1 O at 1.02 Å. At a charge of −1, it has 2 In at 2.06 Å and 4 Ba at 2.94 Å."]}, "run_times": {"this_property": ["Our DFT code, r²SCAN single point (11 atoms, 64 k-points): 6 s on 4 vCPUs (AMD EPYC).", "Our DFT code, HSE06 single point with band energies (11 atoms, 147 k-points, bands at 2 k-points): 84 s on 16 vCPUs (AMD EPYC).", "Our DFT code, r²SCAN single point with band energies (11 atoms, 147 k-points, bands at 4 k-points): 22 s on 4 vCPUs (Intel Xeon).", "Our DFT code, r²SCAN DFPT Γ-point phonons, permittivity and Born charges with their ground state (11 atoms, 100 k-points, further k-points of its own for the field's response): 35 s on 16 vCPUs (AMD EPYC).", "pydefect, finite-size charge corrections, 13 runs: 2 to 3 s each on 4 vCPUs, summing to 30 s.", "Its runs, timed or not, include those on the perfect crystal, and the semilocal search for the defect's structures."]}}